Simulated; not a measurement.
{"formula": "HfTi2Mn", "space_group": "Immm", "property": "plasma frequency and Fermi velocity", "method": {"name": "r²SCAN", "program": "The DFT code and BoltzTraP2 26.3.1", "known_error": "In our tests on 28 metals, its plasma frequencies missed the measured ones by 13% in the median and were mostly too high, most of all in the magnets Fe and FeSn, at 1.7 and 2.6 times the measured."}, "notes": ["BoltzTraP2 interpolated the bands from 454 irreducible k-points. The sums over the Fermi surface are at 300 K, without spin–orbit coupling. The plasma frequency is Drude's, unscreened. All electrons are taken to have one mean free path λ, which isn't calculated. Correlations that make electrons heavier are left out."], "structure": {"cell": {"a": 3.103, "b": 4.584, "c": 9.245}, "sites": [["Hf", "2a", 0, 0, 0], ["Ti", "4j", 0.5, 0, 0.2892], ["Mn", "2c", 0.5, 0.5, 0]], "relaxed_in": "r²SCAN", "starting_structure": "a calculated one from the Alexandria database"}, "values": {"plasma_frequency_eV": 3.78, "rms_fermi_velocity_1e5_m_per_s": 3.83, "resistivity_times_mean_free_path_1e-16_ohm_m2": 14.1, "lowest_plasma_frequency_eV": 3.46, "highest_plasma_frequency_eV": 4.11, "resistivity_times_mean_free_path_along_best_axis_1e-16_ohm_m2": 12.1, "resistivity_times_mean_free_path_along_worst_axis_1e-16_ohm_m2": 16.8}, "ground_state": {"method": "r²SCAN", "program": "dft", "energy_above_hull_meV_per_atom": 21, "magnetic_order": "none"}, "notes_on_the_results": {"notes": ["The plasma frequency is 4.11 eV along a, 3.74 along c and 3.46 along b, with a root mean square of 3.78. On their own k-mesh, these sums have 0.61 states per eV and atom at the Fermi level.", "The resistivity times λ is 12.1 × 10⁻¹⁶ Ω m² along a, 14.1 along c and 16.8 along b, with a harmonic mean of 14.1."]}, "run_times": {"this_property": ["r²SCAN single point with band energies, 3 runs (4 atoms, 648 k-points): from 12 s (bands at 188 k-points) to 17 s (bands at 454 k-points) on 4 vCPUs (AMD EPYC), summing to 44 s.", "BoltzTraP2, band interpolation and Boltzmann transport, 2 runs (4 atoms, 4 bands): 4 s (188 irreducible k-points) and 4 s (454 irreducible k-points) on 4 vCPUs (Intel Xeon).", "Together these used 3.5 vCPU-minutes."]}}